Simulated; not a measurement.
{"formula": "VB2", "space_group": "P6/mmm", "property": "the elastic constants, and the bulk, shear and Young's moduli", "method": {"name": "small strains, starting from the crystal as relaxed in vdW-DF3-opt2", "program": "VASP 6.6.1", "run_in": "vdW-DF3-opt2", "as_run": ["VASP strained the relaxed crystal, in vdW-DF3-opt2."], "in_general": "The cell is strained slightly along each independent direction, its atoms are relaxed, and the elastic constants are read from the stresses, in the ground state's own method and magnetic order. The moduli are Hill's means for a dense polycrystal at 0 K. They say how a perfect crystal gives at first, and nothing of when it yields or breaks. Our DFT code, VASP or ABINIT gives the forces and stresses, and our own scripts fit the constants to them. Outside our DFT code they also relax the atoms, and they correct VASP's stress for its cutoff."}, "notes": ["VASP strained the relaxed crystal, in vdW-DF3-opt2."], "structure": {"cell": {"a": 2.986, "c": 3.014}, "sites": [["V", "1a", 0, 0, 0], ["B", "2d", "1/3", "2/3", 0.5]], "relaxed_in": "vdW-DF3-opt2", "starting_structure": "a measured one from the Crystallography Open Database"}, "values": {"bulk_modulus_in_GPa": 291, "shear_modulus_in_GPa": 246, "Young's_modulus_in_GPa": 576}, "notes_on_the_results": {"notes": ["Elastic constants in GPa (atoms relaxed under strains of about 2%, x along a and y in the plane of a and b): C₁₁ = 692, C₁₂ = 123, C₁₃ = 131, C₃₃ = 494, C₄₄ = 231.", "A polycrystal, by Hill's mean: bulk modulus 291 GPa, shear modulus 246 GPa, Young's modulus 576 GPa, Poisson's ratio 0.17."]}, "run_times": {"this_calculation": ["The learned potential PET-OMat, finite-difference Hessian to precondition DFT's relaxation, 4 runs (3 atoms): 1 to 12 s each on 4 vCPUs (AMD EPYC), summing to 24 s.", "VASP, vdW-DF3-opt2 relaxation in a fixed cell for the elastic constants, 4 runs (3 atoms, 15,000 k-points): from 44 s (1 step) to 5.2 min (2 steps) on 16 vCPUs, summing to 12 min.", "Together these used 3.2 vCPU-hours."]}}